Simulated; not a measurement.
{"formula": "HgCdCl2", "space_group": "R-3m", "property": "spin–orbit splittings at the band edges", "method": {"name": "r²SCAN with spin–orbit coupling", "program": "dft", "known_error": "In our tests on 11 semiconductors with no atom heavier than tellurium, r²SCAN's split-off energies were typically 5% under the measured ones (in Carrier and Wei, arXiv:cond-mat/0403409), while its gaps are usually too narrow, and its spin splittings have had only one test against measurement (Sakano et al., arXiv:1205.3005)."}, "notes": ["The bands, and so the gap, were made self-consistent with spin–orbit coupling, with no atom moved.", "The crystal has an inversion, which with time reversal keeps every level twofold, so no band's spins are split.", "Coordinates of k are in the reciprocal axes of the conventional cell.", "The remaining notes are on the crystal's structure and ground state.", "The gap of a halide in r²SCAN+rVV10 is typically 25 to 35% too narrow, by our tests."], "caution": "The crystal's structure or ground state is in some doubt; see the notes after the results.", "values": {"r²SCAN_gap_without_the_coupling_eV": 1.54, "r²SCAN_gap_with_the_coupling_eV": 1.54, "valence_top_at": "near k = (0.33, 0.33, 0)", "conduction_bottom_at": "zone-boundary point k = (0, 0, 1.5)", "valence_spin_splitting_meV": 0, "valence_spin_splitting_coefficient_α_eV_Å": 0, "conduction_spin_splitting_meV": 0, "conduction_spin_splitting_coefficient_α_eV_Å": 0}, "structure": {"cell": {"a": 3.756, "c": 30.317}, "sites": [["Hg", "3a", 0, 0, 0], ["Cd", "3b", 0, 0, 0.5], ["Cl", "6c", 0, 0, 0.1179]], "relaxed_in": "r²SCAN+rVV10", "starting_structure": "a calculated one from the Alexandria database"}, "ground_state": {"method": "r²SCAN+rVV10", "program": "dft", "energy_above_hull_meV_per_atom": 108, "magnetic_order": "none"}, "notes_on_the_results": {"notes": ["Without the coupling, neither edge is a threefold level that lies clear of the other bands, so no split-off energy is given.", "The remaining notes are on the crystal's structure and ground state.", "The crystal's strongest bonds, judged by their lengths, formed layers before its relaxation, and now form a three-dimensional network."]}, "run_times": {"this_property": ["r²SCAN single point, 2 runs (4 atoms): 4 s (100 k-points) and 5 s (432 k-points) on 4 vCPUs (AMD EPYC).", "r²SCAN single point with band energies, 2 runs (4 atoms, 100 k-points): 4 s (bands at 62 k-points) and 4 s (bands at 46 k-points) on 4 vCPUs (AMD EPYC).", "r²SCAN+SOC single point with band energies (4 atoms, 100 k-points, with a search for the band edges over many further k-points): 5 s on 16 vCPUs (AMD EPYC).", "Together these used 2.5 vCPU-minutes."]}}